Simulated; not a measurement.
{"formula": "Cs2LiVO4", "space_group": "Cmc2_1", "property": "Seebeck coefficient against doping and temperature", "of": {"carriers": "holes"}, "method": {"name": "Boltzmann equation at a constant relaxation time, on r²SCAN's bands with spin–orbit coupling", "program": "The DFT code and BoltzTraP2 26.3.1", "known_error": "In our only tests with gaps over 1 eV in r²SCAN, on three oxides and TiCoSb, whose gaps reach 2.2 eV, it fell short of all 14 measured coefficients, typically by a third. Our checks add no k-points between the lines that a note describes, so a value can occasionally be off by several times what they show, above all where many bands cross near an edge, as in a supercell."}, "notes": ["Each mass is that of one parabolic band with as many holes and the same conductivity or Seebeck coefficient.", "While one sign of carrier conducts, the coefficient depends on how the relaxation time changes with energy, and not on its length. The second set of values has scattering in proportion to the density of states, which in doped crystals missed measurements by more, nearly always falling short, and sometimes had the wrong sign.", "Doping only moves the Fermi level in the static crystal's bands, which is crude at 10²¹ per cm³. Phonon drag and polarons are left out, and whether the crystal can be so doped or so heated isn't calculated.", "The remaining notes are on the crystal's structure and ground state.", "In a chromate or an alkali metal's vanadate, the gap in r²SCAN can be too wide, as four were by 15 to 23% in our tests."], "caution": "Some of these results are doubtful; see the notes after them.", "values": {"net_doping_per_cm3": [1e+18, 1e+19, 1e+20, 1e+21], "seebeck_coefficient_microvolt_per_K": {"300 K": [772, 574, 375, 177], "600 K": [826, 628, 429, 231], "900 K": [859, 661, 462, 264]}, "seebeck_coefficient_with_scattering_by_density_of_states_microvolt_per_K": {"300 K": [745, 547, 348, 152], "600 K": [812, 613, 415, 218], "900 K": [856, 657, 459, 262]}, "seebeck_coefficient_by_axis_microvolt_per_K": {"a": {"300 K": [772, 574, 375, 175], "600 K": [820, 621, 423, 223], "900 K": [851, 653, 454, 256]}, "b": {"300 K": [799, 601, 403, 205], "600 K": [850, 651, 453, 254], "900 K": [882, 683, 485, 286]}, "c": {"300 K": [768, 570, 372, 186], "600 K": [856, 658, 460, 265], "900 K": [890, 691, 493, 295]}}, "conductivity_over_relaxation_time_1e18_per_ohm_m_s": {"300 K": [0.0038, 0.038, 0.38, 3.5], "600 K": [0.0023, 0.023, 0.23, 2.1], "900 K": [0.0016, 0.016, 0.16, 1.5]}, "conductivity_over_relaxation_time_by_axis_1e18_per_ohm_m_s": {"a": {"300 K": [0.0095, 0.095, 0.95, 8.8], "600 K": [0.0056, 0.056, 0.56, 5.2], "900 K": [0.0038, 0.038, 0.37, 3.5]}, "b": {"300 K": [0.00012, 0.0012, 0.012, 0.12], "600 K": [9.1e-05, 0.00091, 0.009, 0.087], "900 K": [7e-05, 0.0007, 0.007, 0.067]}, "c": {"300 K": [0.0017, 0.017, 0.17, 1.5], "600 K": [0.0012, 0.012, 0.12, 1.1], "900 K": [0.00093, 0.0093, 0.093, 0.9]}}, "fermi_level_below_the_valence_band_top_eV": {"300 K": [-0.18, -0.12, -0.06, 0.01], "600 K": [-0.41, -0.29, -0.18, -0.05], "900 K": [-0.66, -0.49, -0.31, -0.12]}, "conductivity_mass_in_electron_masses": {"300 K": [7.4, 7.4, 7.5, 8.1], "600 K": [12, 12, 12, 13], "900 K": [18, 18, 18, 19]}, "seebeck_mass_in_electron_masses": {"300 K": [8.7, 8.6, 8.6, 7.8], "600 K": [6.6, 6.6, 6.5, 6.2], "900 K": [5.7, 5.7, 5.6, 5.5]}, "highest_power_factor_over_relaxation_time_1e10_W_per_m_K2_s": {"300 K": 11, "600 K": 11, "900 K": 10}, "doping_at_that_power_factor_per_cm3": {"300 K": 9e+20, "600 K": 1e+21, "900 K": 1e+21}, "seebeck_coefficient_at_that_power_factor_microvolt_per_K": {"300 K": 187, "600 K": 231, "900 K": 264}, "gap_of_these_bands_eV": 4.41}, "structure": {"cell": {"a": 6.029, "b": 12.244, "c": 8.2}, "sites": [["Cs", "4a", 0, 0.0704, 0], ["Cs", "4a", 0, 0.3935, 0.1363], ["Li", "4a", 0, 0.2044, 0.4144], ["V", "4a", 0, 0.2999, 0.6961], ["O", "4a", 0, 0.1629, 0.6508], ["O", "4a", 0, 0.3612, 0.5084], ["O", "8b", 0.2344, 0.3356, 0.8021]], "relaxed_in": "r²SCAN", "starting_structure": "a measured one from the Crystallography Open Database"}, "ground_state": {"method": "r²SCAN", "program": "dft", "energy_above_hull_meV_per_atom": 0, "magnetic_order": "none"}, "notes_on_the_results": {"notes": ["The holes are so heavy that they may hop rather than move in bands, which the calculation assumes.", "The bands have a gap of 4.41 eV, against a gap of 4.41 eV without spin–orbit coupling.", "Within 0.3 eV of their top, the valence bands have maxima at the zone-boundary point k = (0, 1, 0) (one valley), at the zone-boundary point k = (0, 0, 0.5) (one valley, 0.03 eV lower), at the zone-boundary point k = (0, 1, 0) (one valley, 0.08 eV lower), at the zone-boundary point k = (0, 1, 0.5) (one valley, in one spin–orbit branch, 0.20 eV lower) and further off at other points. Here k is in the reciprocal axes of the conventional cell. Valleys with a barrier of under 15 meV between them count as one. Where the coupling parts the spins, a valley that is named for a point may lie beside it. Where two bands cross, the interpolation can make the crossing look like a valley.", "The sums count the calculated bands' states within 1.2 eV of the band edges, with BoltzTraP2's limit on the Fermi function's argument (fd._FD_XMAX) set to 60. For the second set, our script finds the mean squared velocity at each energy in bins of 0.005 meV, on up to eight randomly shifted k-meshes.", "BoltzTraP2 interpolated the bands from 117 k-points that symmetry leaves distinct, and misses further points near the edges by about 1 meV. The crystal's lattice planes lie up to 8.2 Å apart, so each k-point near a band edge was put on a line of 16 across the zone, at right angles to those planes. As a check, the sums were repeated with lines of half as many, and with a Fourier series that is smoother from one line to the next, each time with other random shifts. That changes the given tables of Seebeck coefficients and conductivities by 5% or less, with a coefficient's size taken as at least 86 μV/K and at most 500.", "The values without an axis are for grains of all orientations side by side. It can conduct under 5% as well along b as it does at best, so the coefficient there is of little use.", "The highest power factor is sought among the dopings of 10¹⁷ to 10²¹ per cm³ that give the coefficient the carriers' own sign, and leave the Fermi level within 0.5 eV of the gap. At 600 and 900 K it is still rising at one of those limits."]}, "run_times": {"this_property": ["r²SCAN+SOC single point with band energies, 2 runs (16 atoms, 45 k-points): 17 s (bands at 36 k-points) and 54 s (bands at 34 k-points) on 16 vCPUs.", "r²SCAN+SOC single point with band energies (16 atoms, 45 k-points, bands at 89 k-points): 2.9 min on 16 vCPUs (Intel Xeon).", "BoltzTraP2, band interpolation and Boltzmann transport, 3 runs (16 atoms, 32 bands): from 30 s to 34 s (both of those: 117 irreducible k-points) on 4 vCPUs (AMD EPYC), summing to 96 s.", "BoltzTraP2, band interpolation and search for valleys (16 atoms, 32 bands, 34 irreducible k-points): 4 s on 4 vCPUs (AMD EPYC).", "Together these used 72 vCPU-minutes."]}}